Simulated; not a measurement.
{"material": "amorphous Ta₇₄La₁₉Si₇ oxide", "nominal_atomic_percent": {"La": 5.8, "O": 69.47, "Si": 2.14, "Ta": 22.6}, "how_its_cells_were_made": "The learned potential PET-MAD-S 1.6 cooled 6 melts of about 99 atoms (starting temperature 3900 to 4500 K) at 85 to 99 K/ps, with its pressure corrected to DFT's, to 45% of their starting temperature, and then to 300 K in a few ps. VASP, in r²SCAN+rVV10 without spin, then relaxed each glass's atoms and volume at 0 K. Springs kept the hot anions from pairing. So fast a quench leaves more disorder than a real glass has, and the composition may really crystallise or unmix.", "cell": "Number 5 of 6. One cell's values scatter about the glass's.", "atoms_in_the_cell": {"La": 6, "O": 68, "Si": 2, "Ta": 22}, "structure": {"method": "A learned potential's quench, last relaxed in r²SCAN+rVV10 by our DFT code.", "cubic_cell_side_angstrom": 11.354, "positions_angstrom": {"La": [[8.18, 4.5, 6.77], [8.58, 5.47, 1.47], [7.65, 9.39, 2.13], [7.5, 0.78, 4.87], [11.28, 2.22, 5.98], [4.0, 5.37, 7.07]], "O": [[4.2, 7.64, 7.19], [10.86, 0.46, 7.7], [5.98, 10.41, 3.66], [2.39, 6.22, 0.14], [9.98, 4.95, 3.34], [8.11, 0.47, 2.59], [4.34, 1.33, 6.64], [3.63, 1.22, 0.1], [9.07, 10.15, 7.38], [5.4, 1.27, 9.5], [1.77, 5.89, 7.12], [10.0, 0.6, 4.73], [6.39, 0.79, 0.47], [10.57, 5.02, 6.17], [9.91, 9.49, 0.67], [6.86, 5.68, 10.98], [9.12, 2.2, 6.77], [1.51, 4.28, 1.75], [1.37, 8.57, 1.11], [4.45, 3.56, 8.69], [9.24, 7.66, 2.31], [10.8, 9.98, 3.02], [9.9, 1.03, 0.51], [6.88, 7.61, 3.75], [4.48, 7.95, 4.32], [0.55, 5.51, 9.66], [4.42, 4.42, 2.89], [10.31, 4.26, 0.02], [6.6, 9.37, 6.24], [1.25, 5.15, 4.51], [0.3, 3.53, 8.0], [8.65, 9.74, 4.52], [2.05, 2.51, 3.57], [3.32, 0.13, 3.72], [7.07, 0.94, 7.43], [4.24, 10.39, 8.43], [7.6, 3.19, 4.59], [7.01, 3.61, 8.8], [5.26, 1.96, 4.12], [4.91, 6.0, 9.46], [3.53, 3.69, 5.13], [1.5, 9.92, 7.57], [1.1, 3.06, 10.56], [7.25, 6.7, 6.56], [3.86, 10.09, 5.92], [11.09, 6.54, 0.97], [11.12, 9.71, 5.61], [10.89, 7.59, 7.6], [10.98, 9.62, 9.44], [0.38, 7.47, 3.55], [2.0, 0.98, 5.96], [5.25, 5.59, 5.04], [5.21, 6.99, 1.39], [5.32, 3.17, 11.34], [3.7, 9.25, 2.22], [7.16, 8.4, 0.16], [9.46, 7.21, 5.15], [6.69, 5.13, 3.05], [3.09, 6.46, 2.74], [4.11, 8.33, 10.97], [6.17, 8.37, 9.05], [9.58, 4.96, 8.67], [0.84, 0.14, 10.96], [5.91, 3.54, 6.43], [8.02, 3.16, 1.4], [2.4, 1.08, 8.72], [9.41, 2.16, 9.41], [8.76, 11.15, 9.84]], "Si": [[5.18, 1.56, 11.07], [10.19, 10.37, 4.47]], "Ta": [[5.25, 9.03, 7.55], [9.0, 0.69, 8.07], [3.08, 7.76, 1.15], [4.29, 9.81, 3.94], [2.51, 4.42, 3.35], [10.35, 10.76, 10.8], [5.11, 6.44, 3.25], [10.83, 6.04, 4.47], [11.01, 8.33, 2.03], [10.54, 3.6, 9.57], [7.72, 8.01, 5.36], [5.8, 7.46, 10.71], [0.12, 5.76, 7.8], [5.58, 2.16, 7.8], [5.8, 4.4, 9.98], [10.9, 9.52, 7.52], [3.36, 1.71, 4.72], [5.84, 3.82, 4.34], [8.15, 1.43, 1.04], [2.86, 11.08, 7.28], [2.02, 1.44, 10.47], [0.8, 5.22, 0.24]]}}, "density": {"method": "The volume that VASP's r²SCAN+rVV10 gave after the learned potential's quench.", "known_error": "It was 4% from the measured density (root mean square) in 45 oxide glasses and dense films.", "g_per_cm3": 6.76}, "thermal_conductivity": {"method": "Calculated by the harmonic theory of Allen and Feldman, in r²SCAN+rVV10 without spin, by our plane-wave PAW DFT code. That relaxed the cell's atoms again at its volume, to 0.003 eV/Å, and found its force constants by perturbation theory, at 500 eV and Γ. They were interpolated to 4×4×4 wavevectors, with the long-ranged forces of the Born charges. A mode's diffusivity sums its couplings to the others by the heat flux, and we gave that sum's delta function a Gaussian's standard deviation of 1.1 meV, which is four spacings of the lower half of the modes. The modes have Bose–Einstein statistics, and the structure is frozen at every temperature. Anharmonicity, the long free paths of sound waves, any electrons' heat and a film's interfaces are left out.", "known_error": "It usually reads low, and it failed its check on films. For about 55 bulk oxide glasses at room temperature, it gave a median 0.8 of the measured value, and 0.65 to 1.1 for eight in ten. About a quarter of those were measured as diffusivities, which we multiplied by our own heat capacities. For 19 oxide and nitride films the median was 0.8 too, but that range was 0.5 to 1.6, and it predicted the changes between one laboratory's films no better than assuming none. In–Zn and In–Ga–Zn oxides read 0.45 to 0.75, and no oxide of Hf or Zr could be checked. Other temperatures are nearly unchecked, and the cold values can be much lower still, as Si₃N₄'s was at 100 K.", "cautions": ["Some of these results are doubtful; see the notes after them."], "at_300_k_w_per_m_k": 0.589, "along_x_y_and_z_at_300_k_w_per_m_k": [0.575, 0.599, 0.593], "by_temperature_w_per_m_k": {"100 K": 0.324, "150 K": 0.422, "200 K": 0.495, "250 K": 0.548, "300 K": 0.589, "400 K": 0.643, "500 K": 0.675, "600 K": 0.694}, "notes_on_the_results": {"cautions": ["In this cell, some interpolated modes away from Γ are imaginary, and are left out."]}}, "dielectric_response": {"method": "Perturbation theory in r²SCAN+rVV10 by our DFT code, on a shifted 2×2×2 mesh, with the ions' part from the harmonic modes at Γ. One soft mode can dominate that part in a cell.", "known_error": "These weren't themselves checked against measurements. In 356 oxide cells both constants were a median 2% above those of a method in VASP, whose static constant erred by about 25% against measured oxides. That one was 1.6 to 1.8 times too high for five of nine films with much La or Zr, and only 0.4 to 0.6 of the four highest measured constants, those of Nb₂O₅, SrTa₂O₆, LaLuO₃ and a bismuth borate.", "electronic_dielectric_constant": 3.87, "static_dielectric_constant": 17.7, "mean_born_charges_e": {"La": 4.41, "O": -2.34, "Si": 3.79, "Ta": 5.7}}, "run_times": ["r²SCAN+rVV10 relaxation, perturbation theory with a field and Allen–Feldman sums in our DFT code (98 atoms): 634 s on 16 vCPUs (AMD EPYC)."]}